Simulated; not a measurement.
{"formula": "CaSiN2", "space_group": "Pbca", "property": "relaxed structure and ground state", "method": {"name": "r²SCAN+D4", "program": "dft", "in_general": "The crystal is relaxed with density functional theory in a plane-wave PAW code, using r²SCAN+D4, with spin. That is r²SCAN, a meta-GGA functional, with the D4 correction for dispersion forces. DFT starts from a learned potential's guess (PET-MAD or PET-OMat) where that lies near the starting structure, and from the starting structure too where the guess goes far. A few collinear magnetic orders are tried wherever a moment survives, and the relaxation keeps the starting symmetry unless such an order lowers it. All this is at 0 K, for perfectly ordered crystals, without zero-point energy, spin–orbit coupling or a Hubbard U. D4 adds an attraction between pairs of atoms, whose strength goes by their elements, their numbers of neighbours and their estimated charges, and a term for triples. For many elements the pairs' strength can change abruptly with the number of neighbours, which put steps of up to 40 meV per atom in the energies of their measured crystals as we scaled the cells. Such steps turned up with Be, Na, Mg, K, Ca, Cr, Mn, Fe, Co, Ni, Rb, Sr, Tc, Ru, Pd, In, Sn, Cs, Ba, Eu, Re, Os, Tl and Pb, though seldom with some of them. Smaller ones, of up to about 7 meV per atom, also turned up with some of the other elements, most often Mo and W."}, "notes": ["The dispersion term of r²SCAN+D4 can change abruptly with an atom's number of neighbours. As we scaled measured crystals' cells, this put steps of up to 25 meV per atom in the energies of some with Ca. We didn't check this crystal or its elements' references for such a step. One could make its cell and energy wrong."], "values": {"volume_Å3_per_atom": 11.96, "density_g_per_cm3": 3.34, "formation_energy_eV_per_atom": -1.486, "band_gap_eV": 4.03, "least_direct_gap_eV": 4.03, "magnetic_order": "none"}, "structure": {"cell": {"a": 5.102, "b": 10.16, "c": 14.765}, "sites": [["Ca", "8c", 0.1521, 0.2256, 0.1874], ["Ca", "8c", 0.2414, 0.5097, 0.5651], ["Si", "8c", 0.1834, 0.23, 0.4372], ["Si", "8c", 0.2279, 0.5162, 0.8119], ["N", "8c", 0.095, 0.5234, 0.2153], ["N", "8c", 0.1493, 0.7224, 0.0354], ["N", "8c", 0.194, 0.5731, 0.4092], ["N", "8c", 0.2218, 0.1802, 0.8379]], "relaxed_in": "r²SCAN+D4", "starting_structure": "a measured one from the Crystallography Open Database", "before_relaxation": {"space_group": "Pbca", "cell": {"a": 5.123, "b": 10.207, "c": 14.823}, "sites": [["Ca", "8c", 0.1538, 0.2259, 0.1876], ["Ca", "8c", 0.2414, 0.5097, 0.565], ["Si", "8c", 0.1828, 0.23, 0.4372], ["Si", "8c", 0.2265, 0.5166, 0.8121], ["N", "8c", 0.0949, 0.5226, 0.2155], ["N", "8c", 0.1495, 0.7239, 0.0354], ["N", "8c", 0.1972, 0.5732, 0.409], ["N", "8c", 0.2238, 0.1798, 0.8382]]}}, "measured": ["Measured at 150 K: a = 5.123 Å, b = 10.207 Å and c = 14.823 Å (Gál et al., Inorganic Chemistry, 2004; COD 4311197). The relaxed volume is 1.3% smaller. In the measured cell, the relaxed fractional coordinates put every atom within 0.02 Å of its measured place."], "notes_on_the_results": {"notes": ["Relaxed CaSiN₂: space group Pbca, 64 atoms in the primitive cell, 11.96 Å³ per atom, 3.34 g/cm³", "Neighbours: Ca1 has 8 N at 2.42 to 3.08 Å, 2 Si at 3.02 and 3.09 Å and 1 Ca at 3.03 Å [2 more N at 3.67 to 3.71 Å]. Ca2 has 6 N (4 at 2.39 to 2.46 and 2 at 2.80 to 3.02 Å), 1 Si at 2.95 Å and 1 Ca at 3.03 Å [2 more N at 3.26 to 3.35 Å]. Si1 and Si2 have 4 N at 1.73 to 1.76 Å [SiN₄ tetrahedron, angles 104 to 120°]. N1 and N3 have 2 Si at 1.74 to 1.76 Å (126 to 129° apart) and 4 Ca (2 at 2.39 to 2.46 and 2 at 2.75 to 3.07 Å). N2 and N4 have 2 Si at 1.73 to 1.75 Å (131 to 135° apart) and 3 Ca (2 at 2.42 to 2.46 and 1 at 2.80 to 3.08 Å). The shortest Si–Si distance is 3.12 Å.", "Formation energy: −1.486 eV per atom, from fcc Ca (space group Fm-3m), Si (space group Fd-3m) and N₂ molecules.", "Magnetism: no moments survive from a start with parallel spins.", "Band gap (r²SCAN+D4): 4.03 eV, direct, at Γ. The conduction bands are as low at a point near k = (0, 0.17, 0), to within 0.01 eV. Here k is in the reciprocal axes of the conventional cell."]}, "run_times": {"this_calculation": ["The learned potential PET-MAD, first guess at the structure, which DFT may not use (64 atoms): 13 s on 4 vCPUs (Intel Xeon).", "r²SCAN+D4 single point, 2 runs (64 atoms): 26 s (16 k-points, spin-polarised) and 29 s (60 k-points) on 16 vCPUs (AMD EPYC).", "r²SCAN+D4 relaxation (64 atoms, 16 k-points, 6 steps): 17 s on 16 vCPUs (AMD EPYC).", "r²SCAN+D4 single point with band energies, 2 runs (64 atoms, 16 k-points): 27 s (bands at 36 k-points) and 28 s (bands at 4 k-points) on 16 vCPUs (AMD EPYC).", "Together these used 35 vCPU-minutes."]}}